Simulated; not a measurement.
{"property": "how strain changes a hop's barrier", "host": "monoclinic ZrO2", "formula": "ZrO2", "defect": "Ta on a site of Zr paired with a vacancy of Zr", "symbol": "Ta_Zr–v_Zr", "method": "Plane-wave PAW DFT, in a supercell of 144 sites with one k-point away from Γ, Gaussian smearing of 0.01 eV and no symmetry, at 0 K and without vibrations, dispersion or spin–orbit coupling. The starts are the lowest form and the highest saddle of the lowest path for long-range travel that a search with elastic bands had found in r²SCAN, without strain and with an older build. That path keeps the vacancy within 5.2 Å of the guest. r²SCAN relaxed the atoms to 0.005 eV/Å without strain, and to 0.01 at each strain of the series. The saddle, to twice those forces, came from a minimum-mode search that tested its curvature and order once but not its ends, and was mostly followed by relaxations across that mode and our own Newton steps along it. HSE06 and PBEsol each moved the atoms again, without strain. Each method has its own lattice and elastic constants, and its cutoff's middle is 570 eV in r²SCAN, 510 eV in HSE06 and 510 eV in PBEsol. Each relaxed cell was searched for lower electronic states. A strained one starts from the unstrained structure and magnetic order, so another form may come lower under strain. Dipoles come from the stress less the perfect supercell's, averaged over the defect's own symmetry. Charged formation energies have Kumagai and Oba's correction, with r²SCAN's static permittivity and its slope in the strain. Their dipoles take the band edge's own slope, in place of the program's estimated offset. A barrier is a plain difference of energies.", "known_error": "This kind missed its check against measurements. The main methods missed five measured migration volumes, all small, by 93% of their mean size on average. Only one was in a host with a gap, germanium, where r²SCAN has the right sign but over twice the size. No saddle's anisotropy was checked. A migration volume can depend on the supercell's size, mostly in oxides and Ge. In r²SCAN a larger supercell changed 13 of 77 migration volumes by over 10% and 0.5 Å³, with a median of 19% among those. Ten of them were among the 32 in oxides, and two among the five in Ge.", "definitions": "Strain and stress are positive in tension. The conventional cell's a lies along x and its b in the plane of x and y, and tensors are listed as xx, yy, zz, yz, xz and xy. The elastic dipole is minus the formation energy's slope in the strain, with the atoms' chemical potentials fixed. The relaxation volume is that energy's slope in the pressure, where 1 Å³ is 6.24 meV/GPa. It's the crystal's change of volume at a fixed number of sites. An atom's listed neighbours are only its nearest, and may leave out bonds that are over about a tenth longer. So these volumes and the series leave out the new site that a vacancy's atom may take elsewhere, which its formation volume and enthalpy would include. A charged defect's values depend on where its electrons go, and have the Fermi level tied to the valence band's top unless they name the conduction band. Where a strain splits either edge, dipoles and slopes take its mean. The barrier is the saddle's energy over the lowest form's, which needn't lie beside it, and leaves out the defect's formation. The migration dipole is the saddle's less the mean over the lowest form's orientations, and a positive migration volume means that pressure raises the barrier. Under biaxial strain the crystal is a film on the named plane with a free face, and under uniaxial stress a bar along the named direction with free sides, both by linear elasticity.", "notes": ["Another form lay within 0.15 eV of the lowest, and could fall below it under strain.", "Another path's top lay within 0.15 eV of this saddle, and could come lower under strain.", "This charge needn't be the stable one at a given Fermi level.", "Without strain, one such path runs only along one line, or any equivalent one, and the search found none as low that spreads further.", "At a volume change of +1.5% in r²SCAN, the saddle may have changed its form, as an atom moved 0.39 Å and its energy is 19 meV higher than the stresses account for."], "host_crystal": {"space_group": "P2_1/c", "a_b_c_Å": {"r²SCAN": [5.153, 5.225, 5.33], "HSE06": [5.15, 5.197, 5.323], "PBEsol": [5.128, 5.211, 5.296]}, "β_in_r²SCAN_degrees": 99.4, "volume_per_atom_Å3": {"r²SCAN": 11.8, "HSE06": 11.71, "PBEsol": 11.63}, "bulk_modulus_GPa": {"r²SCAN": 176, "HSE06": 203, "PBEsol": 170}, "elastic_constants_in_r²SCAN_GPa": {"C11": 320, "C12": 175, "C13": 88, "C15": 48, "C22": 399, "C23": 166, "C25": -6, "C33": 248, "C35": 9, "C44": 86, "C46": -10, "C55": 89, "C66": 130}, "band_gap_eV": {"r²SCAN": 4.15, "HSE06": 5.3, "PBEsol": 3.59}, "gap_under_pressure_meV_per_GPa": {"r²SCAN": 0.8, "HSE06": -3.6, "PBEsol": 6.0}}, "lowest_form": {"charge": -3, "net_spin_μB": 0, "structure_in_r²SCAN": {"point_group_within_0.1_Å": "1", "in_words": "One Ta has 3 O at 1.84 to 1.96 Å and 4 O at 2.23 to 2.34 Å, and lies 0.19 Å from a site of Zr, which in the perfect crystal has 7 neighbours at a mean 2.16 Å. A site of Zr, which in the perfect crystal has 7 neighbours at a mean 2.16 Å, is empty, with 2 O at 2.15 to 2.20 Å and 5 O at 2.36 to 2.50 Å from its middle.", "nearest_atoms_Å": ["Ta -1.16 0.23 -1.05", "O 0.31 -0.87 -1.12", "O -0.72 0.84 0.67", "O -0.15 1.72 -1.82", "O 0.01 -1.90 1.75", "O -1.98 -1.24 -2.53", "O -2.38 -1.30 0.03", "O -2.98 1.33 -0.20", "O -2.41 1.24 -2.76", "O 1.91 1.37 2.62", "O 2.88 -1.46 -0.09", "O 2.39 1.47 -0.22", "O 2.47 -1.40 2.84"]}, "Bader_charges_and_volumes_in_r²SCAN": "Ta +2.98 e and 9.5 Å³; the perfect host's O -1.34 e and 12.7 Å³; the perfect host's Zr +2.69 e and 10.0 Å³", "elastic_dipole_eV": {"r²SCAN": [12.0, -0.8, -2.4, 0.1, -1.1, -0.1], "HSE06": [11.9, 1.0, -5.3, 0.1, -1.0, 0.1], "PBEsol": [13.2, -1.1, 0.4, 0.1, -1.5, 0.1]}, "relaxation_volume_Å3": {"r²SCAN": 3.8, "HSE06": 2.1, "PBEsol": 6.0}, "relaxation_volume_with_the_Fermi_level_at_the_conduction_band_Å3": {"r²SCAN": 3.4, "HSE06": 3.8, "PBEsol": 3.2}}, "saddle": {"charge": -3, "net_spin_μB": 0, "structure_in_r²SCAN": {"point_group_within_0.1_Å": "1", "in_words": "One Ta has 7 O at 1.96 to 2.18 Å, and lies 0.15 Å from a site of Zr, which in the perfect crystal has 7 neighbours at a mean 2.16 Å. One O has 1 Zr at 1.87 Å and 1 Zr at 2.05 Å, and lies 0.70 Å from a site of O, which in the perfect crystal has 3 neighbours at a mean 2.09 Å. One Zr lies between the sites, with 3 O at 1.87 to 2.03 Å and 2 O at 2.63 to 2.65 Å. A site of Zr, which in the perfect crystal has 7 neighbours at a mean 2.16 Å, is empty, with 3 O at 2.07 to 2.20 Å and 4 O at 2.41 to 2.50 Å from its middle. A site of Zr, which in the perfect crystal has 7 neighbours at a mean 2.16 Å, is empty, with 1 O at 2.00 Å, 5 O at 2.27 to 2.39 Å and 1 O at 2.72 Å from its middle. The host's other largest moves are O by 0.52 Å and O by 0.31 Å.", "nearest_atoms_Å": ["Ta -2.34 1.41 1.58", "O -0.02 -0.85 -1.44", "Zr 0.54 -0.14 0.20", "O 2.48 -0.25 0.23", "O -1.18 2.86 0.97", "O -0.63 0.45 1.75", "O -1.05 -2.17 0.72", "O -3.80 2.45 2.52", "Zr -1.80 -1.83 -1.17", "O -2.85 -0.04 0.20", "O -1.57 1.95 3.45", "O -3.39 2.37 -0.01", "O -0.79 1.80 -1.59", "O -3.28 -0.15 2.76", "O 1.70 2.24 0.14", "O 1.43 -2.87 2.67", "O 1.79 -0.13 2.85", "O 1.87 -2.92 -0.15", "O 2.31 2.56 -2.73", "O 2.89 -0.39 -2.62"]}, "Bader_charges_and_volumes_in_r²SCAN": "Ta +3.01 e and 8.9 Å³; O -1.22 e and 13.8 Å³; Zr +2.56 e and 12.4 Å³", "elastic_dipole_eV": {"r²SCAN": [9.6, -2.1, -8.1, 8.9, 1.4, -7.6], "HSE06": [14.0, 1.9, -7.8, 8.2, 1.0, -8.2], "PBEsol": [9.3, -3.8, -5.3, 9.1, 1.2, -6.8]}, "relaxation_volume_Å3": {"r²SCAN": -0.7, "HSE06": 1.6, "PBEsol": 0.7}, "relaxation_volume_with_the_Fermi_level_at_the_conduction_band_Å3": {"r²SCAN": -1.1, "HSE06": 3.3, "PBEsol": -2.2}}, "hop": {"largest_moves_between_its_ends": "Zr by (0.5, 2.1, -2.5) Å", "barrier_eV": {"r²SCAN": 3.26, "HSE06": 3.39, "PBEsol": 3.13}, "migration_dipole_eV": {"r²SCAN": [-2.3, -1.1, -5.6, 8.9, 2.5, -7.6], "HSE06": [2.2, 1.0, -2.3, 8.2, 2.0, -8.2], "PBEsol": [-3.7, -2.6, -5.6, 9.1, 2.7, -6.8]}, "migration_volume_Å3": {"r²SCAN": -4.4, "HSE06": -0.4, "PBEsol": -5.3}, "slopes_of_the_barrier": {"meV_per_%_of_biaxial_strain": {"(0 0 1)": {"r²SCAN": -13, "HSE06": -46, "PBEsol": 18}}, "meV_per_%_of_strain_under_uniaxial_stress": {"[1 0 0]": {"r²SCAN": 29, "HSE06": -11, "PBEsol": 39}}}, "classical_rates_with_an_assumed_prefactor_of_1e13_per_s": {"at_400_°C": {"log10_of_hops_per_s": {"r²SCAN": -11.4, "HSE06": -12.3, "PBEsol": -10.4}, "factor_at_1_GPa_of_pressure": {"r²SCAN": 1.6, "HSE06": 1.0, "PBEsol": 1.8}, "range_of_the_methods_in_decades": 1.9}}}, "agreement_of_the_methods": "Each of the defect's volumes and slopes has 3 methods. Of the 7 that aren't close to zero, they differ on the sign of 4 (the volume of the saddle, the volume of the saddle at the conduction band, the biaxial slope for the barrier on (0 0 1) and the uniaxial slope for the barrier on [1 0 0]), and their range is a median 128% of the largest size.", "series_in_r²SCAN": {"hydrostatic_pressure": {"volume_change_%": [-1.5, 0.0, 1.5], "pressure_GPa": [2.44, 0.0, -2.84], "lowest_form": {"mean_distance_from_Ta_to_its_3_nearest_O_Å": [1.895, 1.893, 1.892], "mean_distance_from_an_empty_site_of_Zr_to_its_neighbours_Å": [2.338, 2.356, 2.376]}, "saddle": {"mean_distance_from_Ta_to_its_7_nearest_O_Å": [2.055, 2.061, 2.067], "mean_distance_from_an_empty_site_of_Zr_to_its_neighbours_less_any_that_has_left_its_site_Å": [2.309, 2.322, 2.337]}, "barrier_eV": [3.165, 3.258, 3.283]}, "biaxial_strain_on_(0 0 1)": {"strain_%": [-2.0, -1.0, 0.0, 1.0, 2.0], "stress_GPa": [-7.99, -4.03, 0.0, 3.92, 7.67], "volume_change_per_unit_strain": 0.99, "lowest_form": {"mean_distance_from_Ta_to_its_3_nearest_O_Å": [1.882, 1.889, 1.893, 1.897, 1.9], "mean_distance_from_an_empty_site_of_Zr_to_its_neighbours_Å": [2.312, 2.335, 2.356, 2.376, 2.397]}, "saddle": {"mean_distance_from_Ta_to_its_7_nearest_O_Å": [2.054, 2.057, 2.061, 2.064, 2.068], "mean_distance_from_an_empty_site_of_Zr_to_its_neighbours_less_any_that_has_left_its_site_Å": [2.296, 2.309, 2.322, 2.336, 2.351]}, "barrier_eV": [3.24, 3.254, 3.258, 3.223, 3.141]}, "uniaxial_stress_along_[1 0 0]": {"strain_%": [-1.0, 0.0, 1.0], "stress_GPa": [-2.08, 0.0, 2.22], "volume_change_per_unit_strain": 0.52, "lowest_form": {"mean_distance_from_Ta_to_its_3_nearest_O_Å": [1.894, 1.893, 1.892], "mean_distance_from_an_empty_site_of_Zr_to_its_neighbours_Å": [2.352, 2.356, 2.361]}, "saddle": {"mean_distance_from_Ta_to_its_7_nearest_O_Å": [2.059, 2.061, 2.062], "mean_distance_from_an_empty_site_of_Zr_to_its_neighbours_less_any_that_has_left_its_site_Å": [2.321, 2.322, 2.324]}, "barrier_eV": [3.216, 3.258, 3.265]}}, "run_times": ["r²SCAN relaxation and search for lower states of the perfect supercell, in the DFT code (144 atoms): 147 s on 8 vCPUs (AMD EPYC).", "r²SCAN relaxation and search for lower states, in the DFT code (143 atoms): 179 s on 8 vCPUs (AMD EPYC).", "r²SCAN relaxations and searches for lower states under strain of the perfect supercell, in the DFT code, 3 runs (144 atoms): 333 to 593 s each on 8 vCPUs (AMD EPYC).", "r²SCAN relaxations and searches for lower states under strain, in the DFT code (143 atoms): 1,318 s on 8 vCPUs (AMD EPYC).", "r²SCAN saddle search and search for lower states, in the DFT code (143 atoms): 636 s on 8 vCPUs (AMD EPYC).", "r²SCAN saddle searches and searches for lower states under strain, in the DFT code (143 atoms): 5,606 s on 8 vCPUs (Intel Xeon).", "HSE06 relaxation and search for lower states of the perfect supercell, in the DFT code (144 atoms): 37 s on one H200.", "HSE06 relaxation and search for lower states, in the DFT code (143 atoms): 2,755 s on 16 vCPUs (Intel Xeon).", "HSE06 saddle search and search for lower states, in the DFT code (143 atoms): 1,463 s on 16 vCPUs (Intel Xeon).", "PBEsol relaxation and search for lower states of the perfect supercell, in the DFT code (144 atoms): 89 s on 8 vCPUs (AMD EPYC).", "PBEsol relaxation and search for lower states, in the DFT code (143 atoms): 262 s on 8 vCPUs (Intel Xeon).", "PBEsol saddle search and search for lower states, in the DFT code (143 atoms): 143 s on 8 vCPUs (AMD EPYC)."]}